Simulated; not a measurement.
{"formula": "RbHg2TcBr8", "space_group": "P-1", "property": "magnetic ground state among collinear orders", "method": {"name": "r²SCAN+rVV10", "program": "dft", "known_error": "On insulators without a U in our tests, it told rightly whether a magnet has a net moment or is an antiferromagnet in 124 of 135, missed measured ordered moments by 0.4 μB on average, and gave an order to 9 of 22 that really have none. Its competing phases and elements may have used any of our builds. Put on one zero, their energies agreed within 0.13 meV per atom in nine of ten, but about one magnetic run in fifty ended in another state."}, "notes": ["The moments are spins alone, and a site's is that within a sphere whose radius is about 0.4 of its atom's shortest bond. That holds only a third to three quarters of a 4d or 5d ion's spin.", "The values with spin–orbit coupling rest on a further run, with no atom moved and the spins started along c. All the others leave it out.", "Without a U, the gap in r²SCAN+rVV10 of a compound with moments on an open d shell can be several times too narrow."], "caution": "Some of these results are doubtful; see the notes after them.", "structure": {"cell": {"a": 6.71, "b": 6.743, "c": 8.776, "alpha": 72.88, "beta": 82.39, "gamma": 81.12}, "sites": [["Rb", "1a", 0, 0, 0], ["Hg", "2i", 0.4969, 0.548, 0.2229], ["Tc", "1g", 0, 0.5, 0.5], ["Br", "2i", 0.0754, 0.5329, 0.7691], ["Br", "2i", 0.1855, 0.8092, 0.3561], ["Br", "2i", 0.329, 0.2719, 0.4833], ["Br", "2i", 0.5026, 0.7898, 0.9225]], "relaxed_in": "r²SCAN+rVV10", "starting_structure": "a calculated one from the Alexandria database"}, "values": {"magnetic_order": "antiferromagnetic", "kind_of_order_is_decided_in_this_method": false, "net_moment_μB_per_formula_unit": 0.0, "site_moments_μB": {"Tc": [1.55, -1.55]}, "with_spin_orbit": {"sizes_of_spin_moments_μB": {"Tc": 1.54}}, "without_it_on_the_same_k_points": {"sizes_of_spin_moments_μB": {"Tc": 1.55}}, "list_of_orders": [{"order": "the ground state's order (spins opposed in none of the Tc–Tc pairs at 6.71 Å, all at 6.74 Å and none at 8.78 Å)", "energy_meV_per_magnetic_atom": -0.7}, {"order": "spins opposed in none of the Tc–Tc pairs at 6.71 Å, all at 6.74 Å and all at 8.78 Å", "energy_meV_per_magnetic_atom": -0.4}, {"order": "parallel spins", "energy_meV_per_magnetic_atom": 0}, {"order": "spins opposed in none of the Tc–Tc pairs at 6.71 Å, none at 6.74 Å and all at 8.78 Å", "energy_meV_per_magnetic_atom": 0.0}, {"order": "spins opposed in all of the Tc–Tc pairs at 6.71 Å, all at 6.74 Å and none at 8.78 Å", "energy_meV_per_magnetic_atom": 15.4}]}, "ground_state": {"method": "r²SCAN+rVV10", "program": "dft", "energy_above_hull_meV_per_atom": 62}, "notes_on_the_results": {"notes": ["By their coarse meshes of k-points, the list's energies can be several meV off.", "The crystal's relaxation moved far from the starting structure.", "Started from a learned potential's guess instead, DFT relaxes the crystal into another form, with space group P-1 and 29.65 Å³ per atom, which is 7 meV per atom lower, and which the energy above the hull doesn't count. That form is antiferromagnetic, with moments of up to 1.57 μB within atomic spheres.", "The magnetic order is undecided, since the lowest states are too close to rank with confidence. One of them has a net moment of 2.0 μB per formula unit, and the values are for another. Spins are parallel out to 6.71 Å, and opposed in all of the Tc–Tc pairs at 6.74 Å and in all at 8.75 Å. The spins form alternating (010) layers, 6.4 Å apart. With its spins parallel, the net moment is 2.00 μB per formula unit, which counts the spin outside the spheres too.", "This is the lowest state found from 14 collinear starts. The list's distances and energies, per Tc, are from rougher runs with fewer k-points, on the structure relaxed from parallel spins. With the full k-points, and relaxed only where that promised a gain, this state lies 0.7 meV per Tc below parallel spins. Relaxing this order promised next to no gain, so its structure is the one to which the parallel start relaxed. The gap depends on the order: in r²SCAN+rVV10 and on the same k-points, another state, with a net moment of 2.0 μB per formula unit, has a gap that is 0.05 eV narrower. The list leaves out further states, from +8.2 up."]}}